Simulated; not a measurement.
{"material": "amorphous SiO₂/largely crystalline HfO₂ with an oxide layer of 50% Sr and 50% Ti", "family": "dipole layers between amorphous silica and largely crystalline hafnia", "design": {"dopant": "Sr", "codopant": "Ti", "share": 50}, "added_cations_1e14_per_cm2": {"Sr": 3.63, "Ti": 3.63}, "method": "Learned potentials made this structure. NEP89 quenched the two films, and PET-MAD relaxed them, and then, with every mass set to 25 u, melted the middle of the stack at 5000 K, held it at 3200 K for 4.5 ps, cooled it to 1400 K in 9 ps and then to 100 K, and relaxed it. r²SCAN at 500 eV (PAW, Γ point, dipole correction) then relaxed it for up to 12 steps, towards 0.12 eV/Å. Atoms tagged 0 stayed where the potentials put them, and those tagged 2 moved as one body. The undoped stacks' and crystalline oxides' values were calculated beforehand in the DFT code, with the same PAW files. A threshold shift is the vacuum step of a blank, which is the same stack with a layer of HfO₂, less this stack's.", "check_against_measurements": "This method missed its check: for six elements, differences between mean shifts were 0.32 V off, where 0.25 was allowed and predicting no change gives 0.44. That supports a large change's direction, and not its size. The other quantities are unchecked. Measured with Sr alone, in other stacks: the most negative of five caps of unknown dose (Kirsch et al., Applied Physics Letters, 2008), whose shifts were 0.25 to 0.6 V in size (Sivasubramani et al., VLSI Symposium 2007). Measured with Ti alone, in other stacks: about +0.25 V for 1 nm of its oxide (Maeng et al., Applied Physics Letters 96, 082905, 2010).", "limits": "There is no silicon channel, gate metal or fixed charge, and the layer was put at the interface by hand. The potentials have no explicit long-range electrostatics. PET-MAD's energies favour large dipoles more than r²SCAN's do, so it probably exaggerates differences between layers. The slab's free faces can set its gap. The melt's height is fixed by an assumed volume for each oxide, which the added thickness mostly repeats.", "note": "This is one small glass. Its step scatters from glass to glass by 0.6 to 1.2 V, depending on the layer, so only the mean of many is a prediction. A state's shares are as the DFT code divides it among the atoms, and another division would give other shares.", "zero_of_the_shifts": "The blank only adds HfO₂ to HfO₂, which should shift nothing, yet its vacuum step lies 0.26 ± 0.05 V from that of the stack with no layer, for an unknown cause. So the zero of these shifts is unsure by about that much, and those from the blank were mostly more negative than the measured ones.", "threshold_shift_of_all_cells_V": {"mean": -0.597, "standard_error": 0.075, "cells": 128, "mean_from_the_stack_with_no_layer": -0.332}, "r2SCAN": {"vacuum_step_hafnia_less_silica_eV": -2.006, "slab_gap_eV": 3.132, "highest_filled_state_shares": {"O": 0.95, "Si": 0.03, "Hf": 0.0, "Ti": 0.0, "Sr": 0.01}, "lowest_empty_state_shares": {"O": 0.22, "Si": 0.0, "Hf": 0.05, "Ti": 0.73, "Sr": 0.0}, "threshold_shift_V": 0.11, "largest_force_left_eV_per_angstrom": 0.071, "dopants": {"Sr": {"effective_coordination_number": 5.91, "oxygen_bond_angstrom": 2.55, "share_of_its_oxygens_on_Si": 0.43, "share_of_its_oxygens_on_Hf": 0.48}, "Ti": {"effective_coordination_number": 4.11, "oxygen_bond_angstrom": 1.848, "share_of_its_oxygens_on_Si": 0.29, "share_of_its_oxygens_on_Hf": 0.59}}, "Si_O_Si_bridges": 45, "oxygens_on_one_Si": 7, "O_O_bonds": 0}, "structure_from_the_learned_potentials": {"cell_angstrom": [10.5, 10.5, 29.0], "elements": "O O O O Si Si O Si Si Si Si O O Si O O O O Si O O O Si O O O Si Si O Si Si Si Si O O O O Si O O O Si O Si O O O O Si O O O O O O Si Si O Si O O O O O Si O O O O Si O O Hf O O O O O O O O O O O O O O Hf O Hf O Hf O O Hf O O O O O Hf Hf O Hf O O O O O Hf O Hf Hf Hf O Hf O Hf O Hf O O O O O O Hf Hf Hf O Hf O O O Hf Hf Hf O O O O Hf Hf O Ti O O O O Sr O O O Sr O Sr Sr Ti O O Ti O Ti O", "tags": "11100110101111110100100100100100010101110111101110000011010011101010010111211112112221122211221212112121222222211222121212121112221211212112111211111111111111111111", "positions_angstrom": [[1.689, 3.997, 11.181], [2.597, 4.051, 13.707], [2.559, 6.895, 12.838], [1.158, 9.436, 7.318], [10.282, 9.322, 8.124], [7.491, 4.876, 11.662], [1.99, 5.613, 16.21], [3.871, 9.848, 6.632], [1.644, 3.24, 12.629], [7.702, 5.45, 6.584], [3.782, 0.233, 9.511], [3.967, 6.886, 10.723], [1.287, 6.527, 10.518], [6.824, 8.78, 14.031], [3.541, 10.358, 12.804], [0.129, 3.358, 13.214], [6.388, 6.367, 6.385], [0.5, 10.383, 12.137], [8.786, 3.986, 8.977], [4.925, 8.612, 6.462], [10.277, 4.5, 9.377], [4.45, 1.598, 8.954], [5.206, 7.167, 7.145], [8.49, 10.487, 11.301], [5.641, 7.363, 8.71], [8.546, 9.056, 5.544], [2.455, 7.368, 11.325], [4.771, 2.083, 7.441], [7.656, 3.997, 5.849], [1.211, 4.99, 9.984], [1.164, 9.407, 5.706], [3.706, 4.853, 8.041], [9.131, 0.048, 5.947], [4.847, 4.909, 9.2], [3.899, 6.18, 7.105], [7.969, 3.862, 10.428], [9.299, 10.493, 7.577], [9.436, 2.644, 14.003], [6.091, 0.774, 12.379], [6.156, 9.008, 15.498], [9.624, 7.906, 7.664], [9.875, 9.597, 11.268], [9.514, 8.198, 11.979], [7.706, 0.6, 12.575], [4.83, 9.962, 10.508], [0.422, 7.996, 5.298], [2.491, 0.72, 10.322], [6.388, 5.965, 11.004], [5.249, 6.324, 9.899], [3.931, 3.467, 7.209], [6.352, 2.299, 7.308], [4.395, 0.877, 6.397], [0.125, 0.099, 5.241], [2.744, 9.601, 5.448], [7.835, 10.041, 13.826], [2.125, 0.152, 11.826], [9.46, 7.758, 6.028], [7.612, 7.406, 13.748], [7.792, 2.586, 6.655], [8.871, 6.288, 5.808], [6.725, 4.382, 13.022], [8.36, 1.99, 12.995], [8.8, 5.721, 12.12], [8.246, 1.367, 5.665], [4.981, 10.084, 12.112], [8.867, 2.793, 7.866], [2.062, 1.712, 12.564], [2.251, 5.004, 8.739], [7.91, 5.144, 8.189], [9.084, 7.042, 13.035], [3.472, 9.816, 8.22], [10.325, 9.422, 9.723], [2.064, 2.587, 18.36], [3.425, 9.392, 16.299], [1.516, 9.452, 23.756], [3.418, 7.568, 18.017], [0.51, 5.958, 19.867], [3.35, 4.262, 18.17], [5.731, 2.385, 19.776], [6.758, 5.954, 23.759], [3.22, 9.361, 19.973], [0.759, 4.225, 18.084], [1.83, 7.702, 21.94], [9.573, 9.457, 23.707], [9.57, 5.961, 23.714], [4.876, 4.198, 15.17], [0.473, 1.355, 17.794], [5.61, 0.704, 23.328], [4.36, 4.211, 21.746], [8.202, 5.957, 22.237], [8.65, 0.381, 17.814], [4.627, 7.684, 19.688], [4.36, 0.704, 21.741], [7.086, 4.206, 21.944], [7.231, 5.912, 18.338], [7.085, 0.705, 21.943], [3.239, 5.992, 20.088], [4.316, 5.964, 23.704], [8.487, 5.95, 20.052], [0.518, 9.591, 19.443], [5.614, 4.206, 23.331], [4.587, 0.666, 19.626], [7.084, 7.706, 21.946], [4.667, 4.213, 19.68], [1.833, 0.704, 21.939], [9.612, 0.706, 21.753], [9.572, 2.455, 23.708], [6.759, 9.456, 23.759], [1.831, 4.208, 21.934], [2.948, 9.453, 22.223], [4.317, 9.457, 23.696], [9.905, 0.804, 19.631], [2.115, 9.299, 18.04], [0.368, 0.704, 23.334], [9.612, 4.208, 21.754], [5.61, 7.705, 23.332], [3.128, 0.738, 18.186], [0.368, 4.205, 23.335], [8.522, 7.702, 18.122], [0.366, 7.703, 23.338], [0.866, 7.564, 17.996], [1.514, 5.95, 23.758], [8.497, 9.501, 20.078], [1.515, 2.458, 23.75], [6.045, 4.224, 18.184], [3.255, 2.488, 20.081], [7.112, 2.521, 18.232], [2.951, 5.956, 22.226], [8.2, 9.456, 22.235], [4.318, 2.456, 23.695], [9.895, 4.204, 19.65], [6.759, 2.455, 23.755], [0.729, 9.642, 16.4], [5.791, 6.012, 19.846], [8.202, 2.455, 22.234], [9.954, 7.72, 19.574], [2.949, 2.457, 22.221], [6.762, 2.566, 16.202], [8.455, 2.34, 19.933], [9.613, 7.702, 21.753], [0.562, 2.464, 19.956], [2.0, 5.89, 18.368], [7.241, 9.402, 18.479], [4.36, 7.704, 21.743], [4.708, 8.079, 16.388], [5.785, 9.416, 19.904], [7.226, 5.558, 16.212], [2.631, 2.658, 16.263], [9.959, 1.495, 15.036], [4.697, 5.89, 13.09], [8.563, 4.215, 18.114], [5.978, 7.754, 17.942], [5.643, 8.781, 12.868], [4.583, 1.091, 15.83], [8.7, 3.802, 14.842], [1.769, 7.87, 14.76], [9.878, 5.421, 16.089], [6.803, 4.134, 15.18], [4.225, 6.941, 15.24], [2.25, 8.944, 11.208], [10.094, 0.484, 16.506], [6.022, 0.586, 18.016], [3.048, 4.236, 15.497], [10.129, 6.873, 14.219]]}, "structure_after_r2SCAN": {"cell_angstrom": [10.5, 10.5, 29.0], "elements": "O O O O Si Si O Si Si Si Si O O Si O O O O Si O O O Si O O O Si Si O Si Si Si Si O O O O Si O O O Si O Si O O O O Si O O O O O O Si Si O Si O O O O O Si O O O O Si O O Hf O O O O O O O O O O O O O O Hf O Hf O Hf O O Hf O O O O O Hf Hf O Hf O O O O O Hf O Hf Hf Hf O Hf O Hf O Hf O O O O O O Hf Hf Hf O Hf O O O Hf Hf Hf O O O O Hf Hf O Ti O O O O Sr O O O Sr O Sr Sr Ti O O Ti O Ti O", "tags": "11100110101111110100100100100100010101110111101110000011010011101010010111211112112221122211221212112121222222211222121212121112221211212112111211111111111111111111", "positions_angstrom": [[1.733, 4.016, 11.122], [2.602, 3.943, 13.618], [2.489, 6.626, 12.704], [1.158, 9.436, 7.318], [10.282, 9.322, 8.124], [7.47, 4.832, 11.59], [1.968, 5.44, 15.972], [3.871, 9.848, 6.632], [1.624, 3.212, 12.533], [7.702, 5.45, 6.584], [3.783, 0.23, 9.497], [3.938, 6.912, 10.661], [1.239, 6.565, 10.418], [6.842, 8.721, 13.956], [3.556, 10.404, 12.808], [0.105, 3.374, 13.073], [6.388, 6.367, 6.385], [0.438, 10.393, 12.095], [8.786, 3.986, 8.977], [4.925, 8.612, 6.462], [10.265, 4.493, 9.386], [4.45, 1.598, 8.954], [5.206, 7.167, 7.145], [8.413, 10.337, 11.217], [5.641, 7.363, 8.71], [8.546, 9.056, 5.544], [2.423, 7.312, 11.282], [4.771, 2.083, 7.441], [7.656, 3.997, 5.849], [1.194, 5.01, 9.948], [1.164, 9.407, 5.706], [3.706, 4.853, 8.041], [9.131, 0.048, 5.947], [4.839, 4.906, 9.206], [3.899, 6.18, 7.105], [7.929, 3.81, 10.383], [9.299, 10.493, 7.577], [9.46, 2.534, 13.811], [6.078, 0.77, 12.345], [6.226, 8.864, 15.459], [9.624, 7.906, 7.664], [9.861, 9.554, 11.224], [9.571, 8.132, 11.91], [7.69, 0.532, 12.48], [4.813, 9.937, 10.491], [0.422, 7.996, 5.298], [2.461, 0.619, 10.3], [6.348, 5.931, 11.002], [5.234, 6.333, 9.885], [3.931, 3.467, 7.209], [6.352, 2.299, 7.308], [4.395, 0.877, 6.397], [0.125, 0.099, 5.241], [2.744, 9.601, 5.448], [7.824, 10.019, 13.775], [2.085, 0.114, 11.822], [9.46, 7.758, 6.028], [7.641, 7.376, 13.634], [7.792, 2.586, 6.655], [8.871, 6.288, 5.808], [6.723, 4.25, 12.923], [8.401, 1.924, 12.766], [8.782, 5.665, 12.027], [8.246, 1.367, 5.665], [4.97, 10.079, 12.084], [8.867, 2.793, 7.866], [2.022, 1.685, 12.481], [2.251, 5.004, 8.739], [7.91, 5.144, 8.189], [9.089, 6.981, 12.931], [3.472, 9.816, 8.22], [10.378, 9.404, 9.711], [1.984, 2.316, 18.045], [3.405, 9.16, 16.02], [1.469, 9.18, 23.412], [3.382, 7.319, 17.696], [0.44, 5.711, 19.54], [3.31, 4.005, 17.775], [5.674, 2.12, 19.447], [6.711, 5.682, 23.415], [3.171, 9.083, 19.651], [0.721, 3.973, 17.784], [1.783, 7.43, 21.596], [9.527, 9.185, 23.363], [9.523, 5.69, 23.37], [4.84, 3.929, 15.006], [0.357, 1.147, 17.474], [5.564, 0.433, 22.984], [4.314, 3.94, 21.402], [8.156, 5.686, 21.893], [8.577, 0.125, 17.462], [4.596, 7.407, 19.363], [4.314, 0.433, 21.397], [7.039, 3.935, 21.599], [7.174, 5.636, 18.043], [7.038, 0.434, 21.599], [3.192, 5.709, 19.756], [4.27, 5.692, 23.36], [8.434, 5.684, 19.728], [0.466, 9.352, 19.128], [5.568, 3.934, 22.987], [4.545, 0.402, 19.281], [7.038, 7.434, 21.602], [4.611, 3.936, 19.329], [1.787, 0.433, 21.595], [9.566, 0.434, 21.409], [9.525, 2.184, 23.364], [6.712, 9.184, 23.415], [1.784, 3.936, 21.59], [2.902, 9.182, 21.879], [4.27, 9.185, 23.352], [9.828, 0.541, 19.285], [2.079, 9.055, 17.747], [0.321, 0.432, 22.99], [9.565, 3.936, 21.41], [5.563, 7.433, 22.988], [3.039, 0.477, 17.892], [0.322, 3.933, 22.991], [8.487, 7.421, 17.771], [0.319, 7.431, 22.994], [0.824, 7.33, 17.69], [1.468, 5.679, 23.413], [8.43, 9.232, 19.713], [1.468, 2.186, 23.406], [5.993, 3.949, 17.855], [3.201, 2.253, 19.74], [7.06, 2.24, 17.9], [2.904, 5.684, 21.882], [8.154, 9.184, 21.891], [4.271, 2.185, 23.351], [9.844, 3.933, 19.321], [6.712, 2.184, 23.411], [0.693, 9.445, 16.12], [5.734, 5.722, 19.546], [8.156, 2.184, 21.89], [9.89, 7.48, 19.232], [2.903, 2.185, 21.877], [6.729, 2.287, 15.891], [8.396, 2.072, 19.61], [9.566, 7.431, 21.409], [0.507, 2.19, 19.648], [1.945, 5.651, 18.074], [7.173, 9.134, 18.085], [4.313, 7.432, 21.399], [4.69, 7.851, 16.14], [5.735, 9.151, 19.544], [7.178, 5.363, 15.941], [2.54, 2.366, 15.981], [10.047, 1.332, 14.728], [4.498, 5.443, 12.886], [8.512, 3.938, 17.8], [5.938, 7.44, 17.666], [5.631, 8.791, 12.845], [4.497, 0.874, 15.419], [8.69, 3.601, 14.721], [1.775, 7.684, 14.564], [9.844, 5.278, 15.88], [6.779, 3.921, 14.945], [4.294, 6.74, 14.944], [2.219, 8.889, 11.397], [10.028, 0.257, 16.162], [5.948, 0.335, 17.69], [3.045, 4.003, 15.43], [10.125, 6.763, 14.105]]}, "run_times": ["melt and quench of 2 cells with the learned potential PET-MAD, 64 runs (164 atoms): 2,207 to 5,026 s each on 4 vCPUs (AMD EPYC, Intel Xeon).", "r²SCAN relaxation, 128 runs (164 atoms): 118 to 1,129 s each on 16 vCPUs (AMD EPYC, Intel Xeon).", "HSE06 single point, 4 runs (164 atoms): 443 to 894 s each on 16 vCPUs (AMD EPYC, Intel Xeon)."]}